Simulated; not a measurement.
{"formula": "AgMg(CO3)2", "space_group": "P-1", "property": "a calculation that gave no result", "of": {"calculation": "magnetocrystalline anisotropy", "settings": {"functional": "r2SCAN", "self-consistent": false}}, "method": {"name": "magnetocrystalline anisotropy, for the crystal as relaxed in r²SCAN", "program": "dft"}, "notes": ["The remaining notes are on the crystal's structure and ground state.", "r²SCAN can choose the wrong magnetic order, or give one to a crystal that really has none."], "caution": "The crystal's structure or ground state is in some doubt; see the notes after the results.", "structure": {"cell": {"a": 4.727, "b": 4.796, "c": 5.708, "alpha": 88.63, "beta": 67.77, "gamma": 61.79}, "sites": [["Ag", "1a", 0, 0, 0], ["Mg", "1g", 0, 0.5, 0.5], ["C", "2i", 0.4693, 0.7799, 0.2659], ["O", "2i", 0.2317, 0.0572, 0.2528], ["O", "2i", 0.2439, 0.2466, 0.7366], ["O", "2i", 0.427, 0.5388, 0.2792]], "relaxed_in": "r²SCAN", "starting_structure": "a calculated one from the Alexandria database"}, "ground_state": {"method": "r²SCAN", "program": "dft", "energy_above_hull_meV_per_atom": 7, "magnetic_order": "antiferromagnetic"}, "notes_on_the_results": {"notes": ["The anisotropy is not settled, since second variation couldn't be solved, and self-consistent runs alone aren't made for an order of so low a symmetry. The finest k-mesh has 72 points, with a smearing of 0.05 eV.", "The remaining notes are on the crystal's structure and ground state.", "The crystal's relaxation began in space group R-3 with 10 atoms in the primitive cell, and didn't keep that symmetry.", "Without a U, the gap in r²SCAN of a compound with moments on an open d shell can be several times too narrow."]}, "run_times": {"this_calculation": ["r²SCAN single point with force-theorem magnetic anisotropy, stopped by an error (20 atoms, 72 k-points, spin-polarised): 53 s on 16 vCPUs (AMD EPYC).", "r²SCAN single point (20 atoms, 72 k-points, spin-polarised): 21 s on 16 vCPUs (AMD EPYC).", "pymatgen, Ewald sums of magnetic dipoles: 1 s on 4 vCPUs (Intel Xeon).", "Together these used 20 vCPU-minutes."]}}